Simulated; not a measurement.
{"formula": "ZrGeO4", "space_group": "I4_1/a", "property": "point defect", "of": {"defect": "O vacancy"}, "method": {"name": "r²SCAN supercell at one k-point, searched from several starting structures in PBEsol, corrected for its size, and set against HSE06's band edges", "program": "VASP 6.6.1, with our DFT code for the band edges and the permittivity, and pydefect 0.10.1 for the correction", "known_error": "Seven anion vacancies' levels were 0.6 eV from measured ones on average; formation energies were 0.5 eV off for Schottky and Frenkel pairs, nearly all in halides, and a like calculation of neutral oxygen vacancies was 0.8 eV off."}, "notes": ["Charges from +2 to 0 were calculated, in a supercell of 96 atoms whose images lie 9.7 Å apart. There, at one mean-value k-point, away from Γ, VASP relaxed seven defect structures with PBEsol, and then, with r²SCAN, the best at each charge that the defect held. A relaxation stops, often at its first step in the second functional, once it is predicted to gain under 4 meV more in the first or 8 meV in the second, and that gain is counted. One that runs out of steps may have up to 50 meV left. The size correction (after Kumagai and Oba) uses a static permittivity of 14.5 to 18.4 by axis.", "The remaining notes are on the crystal's structure and ground state.", "The gap in r²SCAN is typically 20 to 30% too narrow, by our tests."], "caution": "Some of these results are doubtful; see the notes after them.", "structure": {"origin_choice": 2, "cell": {"a": 4.872, "c": 10.595}, "sites": [["Zr", "4a", 0, 0.25, 0.125], ["Ge", "4b", 0, 0.25, 0.625], ["O", "16f", 0.172, 0.0166, 0.2935]], "relaxed_in": "r²SCAN", "starting_structure": "a measured one from the Crystallography Open Database"}, "values": {"host_band_gap_eV": 5.78, "stable_charges": [2, 0], "further_charges_may_be_stable": true, "transition_levels": [{"charges": "+2/0", "above_valence_band_eV": 2.84, "below_conduction_band_eV": 2.94}], "formation_energy_with_fermi_level_at_valence_band_top_eV": {"+2": -4.19, "+1": -0.91, "0": 1.49}, "formation_energy_with_fermi_level_in_mid_gap_eV": 1.49, "growth_for_these_energies": {"favours_the_defect": "most", "chemical_potentials_from_elements_at_0_K_eV": {"O": -2.79}, "in_equilibrium_with": ["elemental Ge", "solid Zr₃GeO₈ from the Materials Project"]}, "opposite_growth": {"chemical_potentials_from_elements_at_0_K_eV": {"O": -1.1}, "in_equilibrium_with": ["O₂ gas at 1000 K and 1 bar"], "adds_to_formation_energy_eV": 1.69}, "capture_of_a_carrier": {"charge_before": 1, "captures": "hole", "zero_phonon_line_eV": 3.28, "relaxation_energy_eV": 2.32, "mean_phonon_energy_meV": 34, "huang_rhys_factor": 68.7, "classical_barrier_to_nonradiative_capture_eV": 0.1, "emission_peak_if_radiative_eV": 0.96, "emission_width_at_300_K_eV": 0.87}}, "ground_state": {"method": "r²SCAN", "program": "our DFT code", "energy_above_hull_meV_per_atom": 0, "magnetic_order": "none"}, "notes_on_the_results": {"notes": ["Aligned by the mean electrostatic potential, HSE06's valence-band top lies 0.79 eV below r²SCAN's, and its conduction-band bottom 0.38 eV above r²SCAN's, whose gap is 4.60 eV with the supercell's settings. Unless it is said below, a deep level stays put while those edges move, so its depth changes by that edge's shift.", "The level (+2/0) takes more than one electron at once (negative U), and there the charge +1 lies 0.44 eV higher.", "At a charge of +2, its nearest Ge (at first 1.77 Å away) moves about 0.75 Å outwards, and its nearest Zr (at first 2.14 Å away) moves about 0.15 Å outwards. At a charge of 0, its nearest Ge (at first 1.77 Å away) moves about 0.35 Å inwards, and its nearest Zr (at first 2.14 Å away) moves about 0.1 Å outwards.", "At a charge of +1 the defect can capture a hole from the valence-band top, which frees 3.28 eV. The atoms then move, by 7.8 amu^½ Å in mass-weighted distance, and give 2.32 eV to phonons, so the emission peaks at 0.96 eV. Of that relaxation, 0.37 eV is the correction for the cell's size, mostly for the ions' polarisation beyond it. The motion and its forces are only those within the cell. By the forces that set off that motion, the phonons' mean energy is 34 meV, and so the Huang–Rhys factor is 69. That makes the band 0.66 eV wide at half its height in the cold, and 0.87 eV at 300 K. The two states' parabolas cross 0.10 eV up, which is the classical barrier to capture without light. Any error in HSE06's gap passes into these energies. This capture is at the level (+2/+1), 3.28 eV above the valence-band top and 2.50 eV below the conduction-band bottom. That isn't among the levels above, since the state at a charge of +1 misses being stable by 0.44 eV where it comes nearest. In that state, with one unpaired electron and 43% of the atoms' spin on one Ge, its nearest Ge (at first 1.77 Å away) moves about 0.05 Å inwards, and its nearest Zr (at first 2.14 Å away) moves about 0.15 Å outwards. Stiff modes rule the phonons' mean energy, so the Huang–Rhys factor is a lower bound. The hole is taken from its band's edge, though by this method it first traps itself in this crystal, by 0.47 eV, which would lower the zero-phonon line by as much. In our tests in GaN, this method's emission peaks were 0.15 to 0.9 eV too low.", "No run was made at a negative charge, since the search stops where PBEsol shows no level of the defect's own for more electrons, so such a state isn't ruled out.", "O₂ is taken as no richer than at 1000 K and 1 bar, and all else is at 0 K. With the Fermi level less than 2.09 eV above the valence-band top its energy is below zero, so it would form until it had pushed the Fermi level back.", "HSE06 often makes so wide a gap too narrow, by a few tenths of an eV or, in the widest, by over 2 eV, so levels may lie further from one edge or both than is given, and one just inside the true gap may be missed. The edges' error also passes into the formation energies of charged states, and of those with a shallow or localised carrier."]}, "run_times": {"this_property": ["Our DFT code, r²SCAN single point (12 atoms, 75 k-points): 4 s on 4 vCPUs (Intel Xeon).", "Our DFT code, HSE06 single point with band energies (12 atoms, 4×4×4 k-mesh, bands at 4 k-points): 38 s on 16 vCPUs (AMD EPYC).", "Our DFT code, r²SCAN single point with band energies (12 atoms, 147 k-points, bands at 4 k-points): 8 s on 4 vCPUs (AMD EPYC).", "Our DFT code, r²SCAN DFPT Γ-point phonons, permittivity and Born charges with their ground state (12 atoms, 75 k-points, further k-points of its own for the field's response): 14 s on 16 vCPUs (AMD EPYC).", "pydefect, finite-size charge corrections, 8 runs: 2 to 3 s each on 4 vCPUs (AMD EPYC), summing to 19 s.", "Its runs, timed or not, include those on the perfect crystal, and any on an element, but not those behind its hull of competing phases."]}}